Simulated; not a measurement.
{"subject": "A step of wet etching: the Si–Si bond of Si(OH)₃–SiH₃, attacked in water by H₂O₂, as an oxidant, with 2 further water molecules", "context": "The cluster is a free molecule that stands for one site of silicon, with no lattice to hold it. The etchant is met in peroxide baths. Clusters and etchants are crossed systematically, so this needn't be a workable etch, and one step's rate isn't a film's etch rate.", "cluster_smiles": "O[Si:1](O)(O)[SiH3:2]", "etchant_smiles": "[OH:3][OH:4]", "numbered_atoms": "1 is the centre, 2 leaves it, and 3 or an atom like it attacks, and parts from 4. Protons on N, O, S and halogens are free to move, so the names are of the starting forms.", "total_charge": 0, "method": {"search": "A learned potential (OrbMol-v2), with a correction for the solvent that we fitted to DFT, searched at random for the complexes, intermediates and saddles, with protons passing directly or by way of the other molecules. It kept only paths on which the named etchant breaks the named bond, though a water may bind the centre too, and which leave the cluster's other bonds whole. So an attack by another of the molecules, on another bond or on a capping group may be faster. Most of that search ran on a quicker network that we taught to copy the potential, which then refined the lowest. All structures are closed shells, so no path by way of radicals, or of the solid's own electrons and holes, was searched.", "structures_and_vibrations": "B3LYP-D4 in PySCF, in a C-PCM continuum of water with SMD's radii (but at least 2 Å for metals), then converged the lowest candidates, followed each saddle downhill to both its ends by relaxations in short steps, and gave the vibrations, by differences of its forces. Its basis is def2-SVP on H to F, and def2-TZVP on heavier atoms without the main groups' f functions, with diffuse functions on N, chalcogens and halogens. Every structure, vibration and energy here is from DFT or beyond. ", "energies": "Final energies are single points by PySCF, in the def2-TZVPD basis with density fitting, in SMD's continuum of water at 25 °C, with SMD18's radii for Br and I and at least 2 Å for each metal. Elements past Kr have def2's scalar-relativistic core potentials, and there is no other relativity, no spin–orbit coupling and no counterpoise correction. The second continuum is C-PCM, with 1.2 times the van der Waals radii (1.32 Å for H, and at least 2.4 Å for metals) and no surface tensions. The values in a vacuum are on the same structures. There most ions with two or more negative charges don't bind their last electrons, which only the basis holds in. CCSD(T) is a composite estimate of its basis limit in a vacuum, with ωB97M-V's solvation energy added: Hartree–Fock in quadruple zeta, MP2's correlation extrapolated from triple and quadruple zeta (both by PySCF), and Psi4's DLPNO-CCSD(T) less its local MP2 in triple zeta, with its normal cut-offs, but for a tight one on pairs and looser ones on triples. The bases are jun-cc-pV(n+d)Z for H, B to F and Al to Cl, cc-pwCVnZ for the d block, and aug-cc-pwCVnZ less its highest diffuse shell for the heavier p block, with core potentials from Cu on. The d block's outer cores and the heavier p block's d shells are correlated, and other cores are frozen. On 14 small reactions of ours, the local approximation was 0.014 eV (0.6% of their mean size) from canonical CCSD(T) on average, and at most 0.04 eV (3%), and bound every complex a little too weakly.", "charges_and_bond_orders": "Charges, Wiberg's bond orders (both in intrinsic atomic orbitals) and frontier levels are ωB97M-V's in SMD. Atoms are numbered by their lines in that point's own structure, and angles are in degrees.", "free_energies": "A free energy adds to each method's energy the zero-point and thermal terms of a rigid rotor and harmonic oscillator, with Grimme's free-rotor entropy for soft modes, at 1 mol/L. Each state is the lowest arrangement that was found for it, with no symmetry number or entropy of conformers, so values are for one bond. Changes of conformer and of hydrogen bonds, the moves of protons away from an intermediate's centre or within the reactants' and products' complexes, and a metal's uptake of water are all taken to be fast.", "barriers_and_rates": "The barrier is the largest rise in free energy along the path, from the separate reactants, their complex, or any intermediate that is reached before that rise's top. B3LYP-D4, with estimated thermal terms, judges which minima off the path are so reached. But where such a minimum seemed deep enough to raise the barrier, and its way in lay within about 30 kJ/mol of that top, ωB97M-V at 25 °C settles it for all methods. Every method's barrier is along the path that is lowest by ωB97M-V, which needn't be its own lowest. Rates are Eyring's, with no tunnelling or recrossing. The continuum is that of pure water at 25 °C at every temperature, which is a rough stand-in for a hot or concentrated bath, and its own entropy is counted in the energy. Bringing molecules together costs a gas's entropy here, so a barrier from the separate reactants probably grows too fast with temperature, by roughly 15 kJ/mol in 100 K, and these rates give no reliable activation energy."}, "known_errors": "These calculations missed their check against measurements, in every method. On 31 measured rates of molecules in water, ωB97M-V's barriers are 13 kJ/mol (17%) off on average, which is over a hundredfold in rate. It orders 49 of 53 clearly different pairs of molecules' rates rightly, but its differences are about as far off as the measured ones are large. Against 19 etch rates of Si, Ge and their compounds, each taken as one site's barrier, it's 27 kJ/mol (30%) off, and orders only 16 of 21 clear pairs rightly, so it doesn't predict selectivities. Its 22 activation energies are 30 kJ/mol (51%) too low on average. No molecule tested an oxidation, fluoride's attack on Si, or any bond of Si or Ge but Si–O, and nothing tested HfO₂, ZrO₂, a low-k film or any III–V compound but AlN. For Si–Si and Si–H bonds, ωB97M-V's barriers are 4 kJ/mol (5%) off on average against five etch rates of silicon, in baths with no oxidant. In our oxidations by peroxides, ωB97M-V is on average 14 kJ/mol (about 12% of the barrier) above CCSD(T) at 100 highest saddles whose O–O is over 1.7 Å, by up to 49, but on average level with it at 292 shorter ones. So a barrier with a long O–O is probably too high, and its choice between two mechanisms with unlike O–O lengths is unreliable. The products' complex is the lowest oxidised form that was found, which may lie further steps beyond the last saddle. In our own tests, three new searches in place of the one, with an earlier and less thorough way of following them up, moved 102 barriers by 4 kJ/mol (6%) on average, 13 of them by over 10, and by at most 26. Converging and vibrating the structures again in a triple-zeta basis on every atom moved 21 smaller cases' barriers by 1.2 kJ/mol (1.4%) on average, and by at most 4. The forces leave out the grid's response. Adding it, on a finer grid, moved 34 structures' free energies by 0.3 kJ/mol on average (0.4% of a typical barrier), and by at most 3.", "separate_reactants": {"about": "The zero of every level is the cluster alone at 1 mol/L, and the etchant together with its waters at 1 mol/L, each in the continuum. The etchant's waters are arranged as in a further search, for forms with fewer hydrogen bonds, whose softer vibrations lower the free energy. ", "cluster": {"centre": "Si2", "centre's_charge": 1.56, "centre's_neighbours": [{"atoms": "Si2–Si5", "group": "SiH₃, which leaves", "length_ang": 2.341, "bond_order": 0.9, "charge": 0.3}, {"atoms": "Si2–O1", "group": "OH", "length_ang": 1.649, "bond_order": 0.74, "charge": -0.91, "hydrogen_bonds_accepted": 0, "angle_from_the_leaving_atom": 114}, {"atoms": "Si2–O3", "group": "OH", "length_ang": 1.648, "bond_order": 0.76, "charge": -0.91, "hydrogen_bonds_accepted": 0, "angle_from_the_leaving_atom": 105}, {"atoms": "Si2–O4", "group": "OH", "length_ang": 1.649, "bond_order": 0.74, "charge": -0.91, "hydrogen_bonds_accepted": 0, "angle_from_the_leaving_atom": 114}], "highest_filled_eV": -10.131, "lowest_empty_eV": 0.69}, "etchant_with_its_waters": {"molecules": "H₂O₂ + 2 H₂O", "highest_filled_eV": -10.592, "imaginary_modes_counted_as_real_per_cm": ["34i"]}}, "mechanism": "oxidation in several steps", "lowest_path_found": [{"point": "the reactants' complex", "molecules": "Si₂H₆O₃ + H₂O₂ + 2 H₂O", "free_energy_at_25_C_kJ_per_mol": {"ωB97M-V": 24.6, "PBE0-D3(BJ)": 19.6, "r²SCAN-D4": 19.0, "LC-ωPBE-D3(BJ)": 26.9, "CCSD(T)": 26.8, "ωB97M-V in C-PCM": 22.8}, "energy_without_thermal_terms_by_ωB97M-V_kJ_per_mol": -42.0, "centre": "Si2", "centre's_charge": 1.52, "centre's_neighbours": [{"atoms": "Si2–Si5", "group": "SiH₃, which leaves", "length_ang": 2.338, "bond_order": 0.92, "charge": 0.33}, {"atoms": "Si2–O1", "group": "OH", "length_ang": 1.641, "bond_order": 0.78, "charge": -0.93, "hydrogen_bonds_accepted": 0, "angle_from_the_leaving_atom": 108}, {"atoms": "Si2–O3", "group": "OH", "length_ang": 1.639, "bond_order": 0.78, "charge": -0.93, "hydrogen_bonds_accepted": 0, "angle_from_the_leaving_atom": 109}, {"atoms": "Si2–O4", "group": "OH", "length_ang": 1.669, "bond_order": 0.68, "charge": -0.89, "hydrogen_bonds_accepted": 1, "angle_from_the_leaving_atom": 112}]}, {"point": "saddle 1", "what": "Between the two ends of its descents, Si2–O6 forms, H16 moves from O6 to O8 and H19 moves from O8 to O9.", "unstable_mode_per_cm": "555i", "that_mode_mostly_changes": ["O8–H19", "O9–H19"], "free_energy_at_25_C_kJ_per_mol": {"ωB97M-V": 84.9, "PBE0-D3(BJ)": 79.4, "r²SCAN-D4": 64.6, "LC-ωPBE-D3(BJ)": 88.8, "CCSD(T)": 96.2, "ωB97M-V in C-PCM": 93.8}, "energy_without_thermal_terms_by_ωB97M-V_kJ_per_mol": 19.5, "note": "By ωB97M-V, with the thermal terms, it lies under a neighbouring minimum, and so is no barrier from that side.", "centre": "Si2", "centre's_charge": 1.52, "centre's_neighbours": [{"atoms": "Si2–Si5", "group": "SiH₃, which leaves", "length_ang": 2.371, "bond_order": 0.83, "charge": 0.26}, {"atoms": "Si2–O1", "group": "OH", "length_ang": 1.735, "bond_order": 0.61, "charge": -0.95, "hydrogen_bonds_accepted": 0, "angle_from_the_leaving_atom": 88}, {"atoms": "Si2–O3", "group": "OH", "length_ang": 1.716, "bond_order": 0.62, "charge": -0.86, "hydrogen_bonds_accepted": 1, "angle_from_the_leaving_atom": 121}, {"atoms": "Si2–O4", "group": "OH", "length_ang": 1.684, "bond_order": 0.7, "charge": -0.92, "hydrogen_bonds_accepted": 0, "angle_from_the_leaving_atom": 126}, {"atoms": "Si2–O6", "group": "O(O)", "length_ang": 1.863, "bond_order": 0.46, "charge": -0.53, "hydrogen_bonds_accepted": 1, "angle_from_the_leaving_atom": 84}], "other_changing_bonds": [{"atoms": "O6–H16", "length_ang": 1.572, "bond_order": 0.16}, {"atoms": "O8–H16", "length_ang": 1.021, "bond_order": 0.67}, {"atoms": "O8–H19", "length_ang": 1.212, "bond_order": 0.41}, {"atoms": "O9–H19", "length_ang": 1.205, "bond_order": 0.42}]}, {"point": "intermediate 1", "what": "an adduct", "molecules": "Si₂H₇O₅⁻ + H₃O⁺ + H₂O", "free_energy_at_25_C_kJ_per_mol": {"ωB97M-V": 87.2, "PBE0-D3(BJ)": 81.8, "r²SCAN-D4": 67.8, "LC-ωPBE-D3(BJ)": 92.5, "CCSD(T)": 96.9, "ωB97M-V in C-PCM": 93.7}, "energy_without_thermal_terms_by_ωB97M-V_kJ_per_mol": 18.7, "centre": "Si2", "centre's_charge": 1.53, "centre's_neighbours": [{"atoms": "Si2–Si5", "group": "SiH₃, which leaves", "length_ang": 2.374, "bond_order": 0.83, "charge": 0.27}, {"atoms": "Si2–O1", "group": "OH", "length_ang": 1.757, "bond_order": 0.55, "charge": -0.9, "hydrogen_bonds_accepted": 1, "angle_from_the_leaving_atom": 88}, {"atoms": "Si2–O3", "group": "OH", "length_ang": 1.726, "bond_order": 0.6, "charge": -0.84, "hydrogen_bonds_accepted": 1, "angle_from_the_leaving_atom": 120}, {"atoms": "Si2–O4", "group": "OH", "length_ang": 1.685, "bond_order": 0.71, "charge": -0.92, "hydrogen_bonds_accepted": 0, "angle_from_the_leaving_atom": 128}, {"atoms": "Si2–O6", "group": "O(O)", "length_ang": 1.807, "bond_order": 0.54, "charge": -0.58, "hydrogen_bonds_accepted": 0, "angle_from_the_leaving_atom": 83}]}, {"point": "saddle 2", "what": "Between the two ends of its descents, H20 moves from O9 to O3.", "unstable_mode_per_cm": "496i", "that_mode_mostly_changes": ["O9–H20", "O3–H20"], "free_energy_at_25_C_kJ_per_mol": {"ωB97M-V": 84.0, "PBE0-D3(BJ)": 80.1, "r²SCAN-D4": 66.0, "LC-ωPBE-D3(BJ)": 88.8, "CCSD(T)": 93.6, "ωB97M-V in C-PCM": 94.2}, "energy_without_thermal_terms_by_ωB97M-V_kJ_per_mol": 17.5, "note": "By ωB97M-V, with the thermal terms, it lies under a neighbouring minimum, and so is no barrier from that side.", "centre": "Si2", "centre's_charge": 1.53, "centre's_neighbours": [{"atoms": "Si2–Si5", "group": "SiH₃, which leaves", "length_ang": 2.37, "bond_order": 0.84, "charge": 0.28}, {"atoms": "Si2–O1", "group": "OH", "length_ang": 1.727, "bond_order": 0.62, "charge": -0.95, "hydrogen_bonds_accepted": 0, "angle_from_the_leaving_atom": 89}, {"atoms": "Si2–O3", "group": "OH₂", "length_ang": 1.761, "bond_order": 0.54, "charge": -0.76, "hydrogen_bonds_accepted": 0, "angle_from_the_leaving_atom": 120}, {"atoms": "Si2–O4", "group": "OH", "length_ang": 1.679, "bond_order": 0.72, "charge": -0.92, "hydrogen_bonds_accepted": 0, "angle_from_the_leaving_atom": 129}, {"atoms": "Si2–O6", "group": "O(O)", "length_ang": 1.822, "bond_order": 0.5, "charge": -0.54, "hydrogen_bonds_accepted": 1, "angle_from_the_leaving_atom": 84}], "other_changing_bonds": [{"atoms": "O3–H20", "length_ang": 1.193, "bond_order": 0.42}, {"atoms": "O9–H20", "length_ang": 1.22, "bond_order": 0.41}]}, {"point": "intermediate 2", "what": "an adduct", "molecules": "Si₂H₈O₅ + 2 H₂O", "free_energy_at_25_C_kJ_per_mol": {"ωB97M-V": 61.7, "PBE0-D3(BJ)": 63.0, "r²SCAN-D4": 53.0, "LC-ωPBE-D3(BJ)": 68.3, "CCSD(T)": 67.7, "ωB97M-V in C-PCM": 61.7}, "energy_without_thermal_terms_by_ωB97M-V_kJ_per_mol": -7.3, "centre": "Si2", "centre's_charge": 1.5, "centre's_neighbours": [{"atoms": "Si2–Si5", "group": "SiH₃, which leaves", "length_ang": 2.354, "bond_order": 0.88, "charge": 0.31}, {"atoms": "Si2–O1", "group": "OH", "length_ang": 1.682, "bond_order": 0.69, "charge": -0.88, "hydrogen_bonds_accepted": 1, "angle_from_the_leaving_atom": 121}, {"atoms": "Si2–O3", "group": "OH₂", "length_ang": 2.011, "bond_order": 0.32, "charge": -0.71, "hydrogen_bonds_accepted": 0, "angle_from_the_leaving_atom": 85}, {"atoms": "Si2–O4", "group": "OH", "length_ang": 1.666, "bond_order": 0.72, "charge": -0.91, "hydrogen_bonds_accepted": 0, "angle_from_the_leaving_atom": 122}, {"atoms": "Si2–O6", "group": "O(O)", "length_ang": 1.756, "bond_order": 0.59, "charge": -0.57, "hydrogen_bonds_accepted": 0, "angle_from_the_leaving_atom": 89}]}, {"point": "saddle 3", "what": "Between the two ends of its descents, Si5–O6 forms, Si2–Si5 breaks, O6–O7 breaks and H11 moves from O3 to O7.", "unstable_mode_per_cm": "442i", "that_mode_mostly_changes": ["O6–O7", "Si5–O6"], "free_energy_at_25_C_kJ_per_mol": {"ωB97M-V": 102.0, "PBE0-D3(BJ)": 84.7, "r²SCAN-D4": 51.7, "LC-ωPBE-D3(BJ)": 122.4, "CCSD(T)": 95.7, "ωB97M-V in C-PCM": 98.6}, "energy_without_thermal_terms_by_ωB97M-V_kJ_per_mol": 36.7, "centre": "Si2", "centre's_charge": 1.63, "centre's_neighbours": [{"atoms": "Si2–Si5", "group": "SiH₃, which leaves", "length_ang": 2.462, "bond_order": 0.64, "charge": 0.3}, {"atoms": "Si2–O1", "group": "OH", "length_ang": 1.678, "bond_order": 0.68, "charge": -0.88, "hydrogen_bonds_accepted": 1, "angle_from_the_leaving_atom": 101}, {"atoms": "Si2–O3", "group": "OH₂", "length_ang": 1.809, "bond_order": 0.47, "charge": -0.72, "hydrogen_bonds_accepted": 0, "angle_from_the_leaving_atom": 161}, {"atoms": "Si2–O4", "group": "OH", "length_ang": 1.664, "bond_order": 0.71, "charge": -0.92, "hydrogen_bonds_accepted": 0, "angle_from_the_leaving_atom": 93}, {"atoms": "Si2–O6", "group": "O(O)", "length_ang": 1.691, "bond_order": 0.69, "charge": -0.58, "hydrogen_bonds_accepted": 0, "angle_from_the_leaving_atom": 72}], "other_changing_bonds": [{"atoms": "Si5–O6", "length_ang": 2.52, "bond_order": 0.17}, {"atoms": "O6–O7", "length_ang": 1.645, "bond_order": 0.77}]}, {"point": "the products' complex", "molecules": "Si₂H₆O₄ + 3 H₂O", "free_energy_at_25_C_kJ_per_mol": {"ωB97M-V": -530.7, "PBE0-D3(BJ)": -510.2, "r²SCAN-D4": -526.6, "LC-ωPBE-D3(BJ)": -516.3, "CCSD(T)": -538.0, "ωB97M-V in C-PCM": -536.4}, "energy_without_thermal_terms_by_ωB97M-V_kJ_per_mol": -599.9, "centre": "Si2", "centre's_charge": 1.94, "centre's_neighbours": [{"atoms": "Si2–Si5", "group": "SiH₃(O), which leaves", "length_ang": 3.144, "bond_order": 0, "charge": 1.05}, {"atoms": "Si2–O1", "group": "OH", "length_ang": 1.628, "bond_order": 0.78, "charge": -0.94, "hydrogen_bonds_accepted": 0}, {"atoms": "Si2–O3", "group": "OH", "length_ang": 1.656, "bond_order": 0.7, "charge": -0.9, "hydrogen_bonds_accepted": 1}, {"atoms": "Si2–O4", "group": "OH", "length_ang": 1.624, "bond_order": 0.78, "charge": -0.94, "hydrogen_bonds_accepted": 0}, {"atoms": "Si2–O7", "group": "O(Si)", "length_ang": 1.62, "bond_order": 0.73, "charge": -1.02, "hydrogen_bonds_accepted": 0}], "imaginary_modes_counted_as_real_per_cm": ["15i"]}], "barrier": {"at_25_C_kJ_per_mol": {"ωB97M-V": 102.0, "PBE0-D3(BJ)": 84.7, "r²SCAN-D4": 67.8, "LC-ωPBE-D3(BJ)": 122.4, "CCSD(T)": 96.9, "ωB97M-V in C-PCM": 98.6}, "range_over_the_methods_kJ_per_mol": 54.6, "that_range_as_percent_of_ωB97M-V's_barrier": 54, "by_ωB97M-V_it_runs": "from the separate reactants to saddle 3", "its_parts_by_ωB97M-V_kJ_per_mol": {"energy_in_a_vacuum": -9.2, "the_continuum": 45.9, "zero_point_energy": 7.1, "thermal_enthalpy": -6.1, "minus_T_times_entropy": 64.3}, "the_same_rise_by_the_structures'_B3LYP-D4_kJ_per_mol": 88.3}, "rates": [{"celsius": 25, "barrier_by_ωB97M-V_kJ_per_mol": 102.0, "log10_of_the_rate_per_second_with_1_mol_per_L_of_etchant": {"ωB97M-V": -5.1, "PBE0-D3(BJ)": -2.0, "r²SCAN-D4": 0.9, "LC-ωPBE-D3(BJ)": -8.7, "CCSD(T)": -4.2, "ωB97M-V in C-PCM": -4.5}, "log10_of_the_dilute_rate_constant_from_the_separate_reactants_by_ωB97M-V_L_per_mol_s": -5.1}, {"celsius": 80, "barrier_by_ωB97M-V_kJ_per_mol": 113.7, "log10_of_the_rate_per_second_with_1_mol_per_L_of_etchant": {"ωB97M-V": -3.9, "PBE0-D3(BJ)": -1.4, "r²SCAN-D4": 1.1, "LC-ωPBE-D3(BJ)": -7.0, "CCSD(T)": -3.2, "ωB97M-V in C-PCM": -3.5}}], "net_reaction": {"about": "That bond's reaction with the neutral reagent, between separate molecules in the continuum with no explicit water, each at 1 mol/L but for water, which is pure. The path's own products may differ from these, as by taking up water. Against eight measured equilibria, ωB97M-V's net reactions are 28 kJ/mol (109%) too favourable for the four in which HF replaces a borate's OH, and 6 (47%) off on average for the rest.", "smiles": "OO + O[Si](O)(O)[SiH3] >> O + O[Si](O)(O)O[SiH3]", "free_energy_at_25_C_kJ_per_mol": {"ωB97M-V": -546.9, "PBE0-D3(BJ)": -521.1, "r²SCAN-D4": -536.5, "LC-ωPBE-D3(BJ)": -535.5, "CCSD(T)": -557.8, "ωB97M-V in C-PCM": -549.1}, "energy_without_thermal_terms_by_ωB97M-V_kJ_per_mol": -563.2}, "other_saddles_or_held_points": {"about": "These are the structures' own B3LYP-D4 energies, with no thermal terms, above the reactants' complex. None is on the paths above.", "list": [{"between": ["the products' complex", "intermediate 1"], "is_a_saddle": true, "energy_kJ_per_mol": 82.0, "changing_bonds_ang": ["Si–Si 2.46", "Si–O 2.44", "O–O 1.62", "O–H 1.41", "O–H 1.07"]}, {"between": ["the reactants' complex", "the products' complex"], "is_a_saddle": true, "energy_kJ_per_mol": 93.1, "changing_bonds_ang": ["Si–Si 2.48", "Si–O 2.48", "O–O 1.69", "O–H 1.54", "O–H 1.03"]}]}, "starts_in_the_search": 8972, "series": ["Si–SiH₃, with OH or SiH₃ on the centre, in which what changes is the number of SiH₃ groups on the centre", "Si–SiH₃, with H or OH on the centre, in which what changes is the number of OH groups on the centre", "Si–SiH₃, with OH or F on the centre, in which what changes is the number of F groups on the centre", "M(OH)₃–M′H₃, in which what changes is the elements M and M′", "Si(OH)₃ bound to a larger piece of Si or SiGe, in which what changes is the group that leaves", "Si(OH)₃ bound to a substituted Si, in which what changes is the group that leaves", "Si(OH)₃ bound to a dopant, in which what changes is the group that leaves", "Si(OH)₃–SiH₃ with each etchant"], "structures_ang": {"the separate cluster": ["O -1.732 -1.015 0.006", "Si -0.203 -0.495 -0.323", "O 0.936 -1.598 0.124", "O -0.298 -0.325 -1.960", "Si 0.374 1.481 0.791", "H -1.951 -1.254 0.920", "H 0.886 -2.505 -0.220", "H 0.492 -0.037 -2.441", "H 0.319 1.281 2.263", "H -0.574 2.564 0.421", "H 1.750 1.904 0.418"], "the reactants' complex": ["O 0.224 0.596 1.792", "Si 0.884 0.871 0.315", "O 1.428 -0.493 -0.414", "O -0.285 1.460 -0.720", "Si 2.665 2.362 0.579", "O -1.389 -2.678 -1.292", "O -0.397 -2.541 -0.257", "O -1.429 -0.295 -2.507", "O -1.709 -1.365 1.817", "H -0.499 -0.074 1.872", "H 0.807 -1.261 -0.472", "H -0.861 2.180 -0.418", "H 2.172 3.650 1.135", "H 3.308 2.628 -0.734", "H 3.684 1.803 1.506", "H -1.371 -1.785 -1.745", "H -0.922 -2.205 0.517", "H -0.865 -0.292 -3.295", "H -1.029 0.376 -1.905", "H -2.602 -1.054 1.595", "H -1.814 -1.883 2.632"], "saddle 1": ["O -2.535 1.051 -0.713", "Si -1.219 0.459 0.251", "O -1.002 -1.003 -0.621", "O -2.182 0.262 1.618", "Si -0.004 2.409 -0.333", "O 0.315 0.042 1.223", "O 0.214 -1.154 2.065", "O 2.557 -0.539 0.107", "O 1.289 -1.938 -1.389", "H -3.401 0.663 -0.515", "H -1.684 -1.143 -1.295", "H -1.724 -0.182 2.348", "H -0.107 2.678 -1.796", "H -0.603 3.591 0.354", "H 1.450 2.428 -0.003", "H 1.739 -0.164 0.590", "H 0.187 -1.879 1.412", "H 2.976 0.201 -0.364", "H 2.008 -1.274 -0.685", "H 1.369 -2.874 -1.140", "H 0.356 -1.634 -1.116"], "intermediate 1": ["O 1.201 -0.428 -0.852", "Si 0.200 -0.800 0.543", "O 0.270 0.822 1.130", "O 1.414 -1.760 1.209", "Si -1.522 -1.433 -0.963", "O -1.018 -1.282 1.788", "O -0.503 -1.259 3.176", "O 0.703 1.595 -2.456", "O 0.279 2.839 -0.348", "H 2.151 -0.370 -0.662", "H -0.281 0.982 1.912", "H 1.187 -2.070 2.100", "H -1.202 -2.769 -1.550", "H -2.899 -1.543 -0.407", "H -1.608 -0.490 -2.116", "H 1.035 3.416 -0.138", "H -0.917 -2.058 3.542", "H -0.110 1.440 -2.964", "H 0.443 2.410 -1.309", "H 0.299 2.016 0.314", "H 0.877 0.743 -1.948"], "saddle 2": ["O -2.064 1.612 1.051", "Si -0.574 0.750 0.921", "O -1.352 -0.683 0.255", "O -0.391 0.611 2.584", "Si 0.235 2.432 -0.540", "O 1.040 -0.027 0.593", "O 1.384 -1.185 1.428", "O 1.829 -1.097 -1.757", "O -0.444 -2.287 -1.302", "H -2.611 1.385 1.818", "H -2.316 -0.622 0.157", "H 0.344 0.031 2.838", "H 0.598 3.638 0.261", "H 1.433 2.087 -1.353", "H -0.824 2.862 -1.497", "H 1.648 -0.543 -0.954", "H 0.982 -1.931 0.945", "H 1.804 -0.485 -2.508", "H -0.278 -3.139 -0.864", "H -0.898 -1.490 -0.497", "H 0.457 -1.917 -1.581"], "intermediate 2": ["O -0.302 -1.258 0.427", "Si -0.679 0.378 0.331", "O -0.085 0.261 -1.587", "O 0.641 1.385 0.462", "Si -2.736 1.110 -0.548", "O -1.336 0.582 1.946", "O -0.353 0.323 3.002", "O 2.464 -0.128 -1.952", "O 2.324 -2.035 -0.025", "H -0.593 -1.680 1.251", "H 0.917 0.165 -1.742", "H 0.760 1.775 1.340", "H -2.592 2.504 -1.051", "H -3.849 1.093 0.436", "H -3.136 0.259 -1.704", "H -0.503 -0.447 -2.105", "H -0.744 -0.447 3.451", "H 3.002 0.630 -1.675", "H 2.580 -0.811 -1.240", "H 2.826 -1.862 0.786", "H 1.393 -1.796 0.195"], "saddle 3": ["O -0.271 -1.132 0.314", "Si -0.723 0.408 -0.175", "O 0.959 1.047 0.019", "O -0.735 0.611 -1.827", "Si -3.175 0.229 -0.062", "O -1.277 1.534 0.958", "O -0.180 2.484 1.734", "O 3.146 -0.147 -0.368", "O 1.996 -2.569 -0.370", "H -0.981 -1.788 0.377", "H 0.981 1.674 0.791", "H 0.103 0.845 -2.257", "H -3.875 1.443 -0.563", "H -3.736 -0.097 1.279", "H -3.592 -0.894 -0.963", "H 1.860 0.553 -0.142", "H -0.282 2.113 2.628", "H 3.512 0.064 -1.242", "H 2.871 -1.104 -0.411", "H 2.243 -3.141 0.373", "H 1.156 -2.133 -0.094"], "the products' complex": ["O -0.177 1.723 0.555", "Si 0.534 0.663 -0.457", "O -0.612 -0.116 -1.364", "O 1.402 -0.500 0.272", "Si 2.932 1.606 -2.258", "O -2.239 -1.591 0.403", "O 1.534 1.531 -1.390", "O -2.256 0.711 1.951", "O 0.067 -2.322 1.727", "H -0.937 1.391 1.106", "H -1.219 0.430 -1.888", "H 0.940 -1.173 0.844", "H 4.083 1.255 -1.393", "H 3.080 2.991 -2.758", "H 2.867 0.664 -3.401", "H -0.834 -2.188 1.351", "H -2.383 -0.152 1.494", "H -2.966 -2.135 0.063", "H -2.011 0.481 2.860", "H -0.009 -2.075 2.661", "H -1.798 -1.193 -0.379"]}, "run_times": ["search by a learned potential (OrbMol-v2) plus a model of solvation, 4 runs (10 to 21 atoms): 36 to 892 s each on 16 vCPUs (AMD EPYC, Intel Xeon).", "convergence of saddles, with the descents to their ends, by B3LYP-D4 in C-PCM water, in PySCF, 5 runs (21 atoms): 379 to 826 s each on 8 vCPUs (AMD EPYC).", "relaxation of the lowest candidates by B3LYP-D4 in C-PCM water, in PySCF, 5 runs (21 atoms): 79 to 323 s each on 8 vCPUs (AMD EPYC, Intel Xeon).", "vibrations by B3LYP-D4 in C-PCM water, in PySCF, 7 runs (21 atoms): 296 to 582 s each on 16 vCPUs (AMD EPYC, Intel Xeon).", "def2-TZVPD single points in PySCF, in four functionals in SMD water, and in ωB97M-V also in C-PCM and a vacuum, 14 runs (3 to 21 atoms): 18 to 575 s each on 4 vCPUs (AMD EPYC, Intel Xeon).", "relaxation of the lowest candidates by B3LYP-D4 in C-PCM water, in PySCF, 5 runs (3 to 12 atoms): 17 to 195 s each on 4 vCPUs (AMD EPYC).", "vibrations by B3LYP-D4 in C-PCM water, in PySCF, 5 runs (3 to 12 atoms): 7 to 177 s each on 4 vCPUs (AMD EPYC).", "search by a learned potential (OrbMol-v2) plus a model of solvation, 2 runs (3 to 4 atoms): 10 to 60 s each on 4 vCPUs (AMD EPYC)."]}